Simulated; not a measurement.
{"formula": "Nb8PdSi2Sb4", "space_group": "I-42m", "property": "Bader charges", "method": {"name": "r²SCAN, with Bader's analysis of the density", "program": "our DFT code", "known_error": "In our tests on over 100 crystals, our DFT code's and VASP's mean charges of an element differed by 0.01 e in the median, and by about 0.3 e at most, in perchlorates, where our DFT code's match a calculation with all the electrons."}, "notes": ["A Bader charge is not an oxidation state: in a salt it's usually smaller, and in an alloy it also counts how the atoms share the space.", "Our own script averages the atoms' charges, and gives any maximum of the density on a bond between two like atoms of a non-metal or metalloid to those atoms.", "Electrons between the atoms, as in an electride, count as an atom's unless the density has a maximum there.", "The values leave out spin–orbit coupling."], "structure": {"cell": {"a": 10.513, "c": 4.976}, "sites": [["Nb", "16j", 0.0807, 0.2944, 0.245], ["Pd", "2a", 0, 0, 0], ["Si", "4c", 0, 0.5, 0], ["Sb", "8i", 0.1518, 0.1518, 0.7258]], "relaxed_in": "r²SCAN", "starting_structure": "a calculated one from the Materials Project"}, "values": {"mean_charges_e": {"Nb": 0.76, "Pd": -0.5, "Si": -1.1, "Sb": -0.84}, "mean_basin_volumes_Å3": {"Nb": 15.7, "Pd": 20.3, "Si": 15.5, "Sb": 24.5}}, "ground_state": {"method": "r²SCAN", "program": "our DFT code", "energy_above_hull_meV_per_atom": 0, "magnetic_order": "none"}, "run_times": {"this_property": ["Our DFT code, r²SCAN single point with Bader charges (15 atoms, 320 k-points): 70 s on 4 vCPUs (AMD EPYC)."]}}